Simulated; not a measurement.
{"formula": "BaZnAs", "space_group": "C2/m", "property": "relaxed structure and formation energy", "method": {"name": "r²SCAN+rVV10", "program": "dft"}, "notes": ["A learned potential took the relaxation's first steps, and DFT finished it. No distortion of lower symmetry was looked for, except any that an order of spins or orbitals brings, so the crystal may be unstable against one.", "The hull is built from a list of measured and predicted phases of these elements, in the same method. Most of those were relaxed by a learned potential and then loosely by DFT, which in a few left the potential's cell as it was.", "The formation energy is relative to bcc Ba, hcp Zn and grey As.", "Our list of phases has no other structure of this formula, so none was compared."], "caution": "Some of these results are doubtful; see the notes after them.", "structure": {"cell": {"a": 11.784, "b": 4.312, "c": 6.832, "beta": 92.31}, "sites": [["Ba", "4i", 0.1364, 0, 0.266], ["Zn", "4i", 0.4186, 0, 0.1184], ["As", "4i", 0.1562, 0, 0.7551]], "relaxed_in": "r²SCAN+rVV10", "before_relaxation": {"source": "a calculated one from the Alexandria database", "space_group": "C2/m", "cell": {"a": 11.839, "b": 4.409, "c": 6.936, "beta": 92.74}, "sites": [["Ba", "4i", 0.1353, 0, 0.266], ["Zn", "4i", 0.4162, 0, 0.116], ["As", "4i", 0.1577, 0, 0.7549]]}}, "values": {"formation_energy_eV_per_atom": -0.887, "energy_above_hull_meV_per_atom": 107, "cohesive_energy_eV_per_atom": 3.21, "band_gap_eV": 0.0, "states_at_fermi_level_per_eV_per_atom": 0.06, "unenhanced_sommerfeld_coefficient_mJ_per_K2_per_mol_of_atoms": 0.14, "density_g_per_cm3": 5.32, "volume_Å3_per_atom": 28.9, "magnetic_order": "none", "dimensions_of_bonding": 3, "is_polar": false, "nearest_neighbours_Å": {"Zn–As": 2.5, "Ba–As": 3.27}, "neighbours": {"Ba": "5 As at 3.27 to 3.51 Å and 5 Zn (2 at 3.44, 2 at 3.47 and 1 at 3.51 Å)", "Zn": "2 As at 2.50 Å and 1 Zn at 2.56 Å", "As": "2 Zn at 2.50 Å (119° apart) and 5 Ba at 3.27 to 3.51 Å"}, "lowest_mixture_of_other_formulas": [{"formula": "Ba2ZnAs2", "space_group": "Ibam", "share_of_atoms": 0.774, "formation_energy_eV_per_atom": -1.173, "structure_is_from": "the Materials Project"}, {"formula": "BaZn13", "space_group": "Fm-3c", "share_of_atoms": 0.167, "formation_energy_eV_per_atom": -0.219, "structure_is_from": "the Materials Project"}, {"formula": "BaZn2As2", "space_group": "Pnma", "share_of_atoms": 0.059, "formation_energy_eV_per_atom": -0.846, "structure_is_from": "the Materials Project"}], "energy_above_that_mixture_meV_per_atom": 107}, "notes_on_the_results": {"notes": ["The states at the Fermi level are averaged over about 0.1 eV. Its bands overlap so little that this average may be what gives it most of them, so they and the Sommerfeld coefficient are only rough.", "Through its 5 As, Ba shares edges with 6 Ba, and corners with 8 Ba (Ba–As–Ba 83 to 172°). That count leaves out Zn.", "No lower state came from starting with parallel spins.", "It has no gap, as the valence and conduction bands overlap, by at least 0.08 eV.", "Its bands, in r²SCAN+rVV10, touch or overlap only slightly, and that functional can close a real gap."], "on_the_method": {"known_error": "On compounds with a large volume per atom in our tests, it missed measured formation enthalpies by 0.06 eV per atom and volumes by 1.7% on average. Its competing phases and elements may have used any of our builds. Put on one zero, their energies agreed within 0.13 meV per atom in nine of ten, but about one magnetic run in fifty ended in another state."}}, "run_times": {"relaxation_and_ground_state": ["The learned potential PET-MAD, first guess at the structure, which DFT may not use (6 atoms): 13 s on 4 vCPUs (AMD EPYC).", "r²SCAN+rVV10 single point, 2 runs (6 atoms): 10 s (200 k-points, light settings) and 11 s (48 k-points, spin-polarised) on 4 vCPUs (AMD EPYC).", "r²SCAN+rVV10 single point, 3 runs (6 atoms): from 5 s (200 k-points, spin-polarised, light settings) to 12 s (540 k-points) on 16 vCPUs (AMD EPYC), summing to 22 s.", "r²SCAN+rVV10 relaxation (6 atoms, 240 k-points, 6 steps): 10 s on 16 vCPUs (AMD EPYC).", "r²SCAN+rVV10 single point with band energies, 2 runs (6 atoms, 288 k-points): 11 s (bands at 353 k-points) and 26 s (bands at 1,252 k-points) on 16 vCPUs (AMD EPYC).", "r²SCAN+rVV10 single point with band energies (6 atoms, 288 k-points, bands at 20 k-points): 16 s on 4 vCPUs (AMD EPYC).", "Together these used 22 vCPU-minutes."]}}